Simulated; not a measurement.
{"formula": "KGaBr4", "space_group": "R3c", "property": "refractive index and optical absorption", "method": {"name": "r²SCAN+rVV10 by independent particles, moved to HSE06's gap, without excitons, local fields, phonons or spin–orbit coupling", "program": "dft", "known_error": "In our tests on 54 crystals with direct gaps over 1.2 eV, it missed the refractive index measured below the gap by 3% on average, while Abbe numbers were about a quarter too high, and absorption near the edge was often only half the measured."}, "notes": ["The onsets rest on HSE06's gap, which is too narrow in such halides, and leave out excitons, which lower a real edge and so take back part of that error. In our tests on five, that gap lay from 1.5 eV under the measured edge of absorption to 0.3 above it.", "The remaining notes are on the crystal's structure and ground state.", "The gap of a halide in r²SCAN+rVV10 is typically 25 to 35% too narrow, by our tests."], "caution": "Some of these results are doubtful; see the notes after them.", "structure": {"cell": {"a": 21.705, "c": 8.762}, "sites": [["K", "18b", 0.0077, 0.2116, 0], ["Ga", "18b", 0.0114, 0.2015, 0.517], ["Br", "18b", 0.0352, 0.12, 0.3968], ["Br", "18b", 0.0485, 0.4905, 0.3282], ["Br", "18b", 0.0662, 0.3884, 1.0015], ["Br", "18b", 0.1933, 0.4414, 0.3487]], "relaxed_in": "r²SCAN+rVV10", "starting_structure": "a calculated one from the Materials Project"}, "values": {"refractive_index_at_long_wavelengths": 1.77, "electronic_permittivity": 3.12, "refractive_index_at_589_nm": 1.8, "birefringence_at_long_wavelengths": 0.001, "birefringence_at_589_nm": 0.001, "abbe_number": 31, "onset_of_direct_absorption_at_1_per_μm_eV": 4.94, "onset_above_band_gap_eV": 0.03, "onset_of_direct_absorption_at_10_per_μm_eV": 5.3, "direct_absorption_at_589_nm_per_μm": 0, "efficiency_of_an_ideal_solar_cell_0.5_μm_thick_by_direct_absorption_percent": 0.0}, "ground_state": {"method": "r²SCAN+rVV10", "program": "dft", "energy_above_hull_meV_per_atom": 0, "magnetic_order": "none"}, "notes_on_the_results": {"notes": ["Every transition is moved up by 0.74 eV, which makes the least direct gap 4.91 eV, as in HSE06. That is also its band gap.", "The transition across r²SCAN+rVV10's least direct gap, at Γ, is allowed: its Kane energy 2|p|²/m is 2.31 eV, as a mean over polarisations (3.5 across c and 0.00 along c). That is summed over the 2 transitions within about 0.03 eV of the lowest.", "Some polarisation reaches 1 per μm at 4.92 eV, and at 5.09 eV all of them do, a spread of 0.17 eV. By axis, it is first reached at 4.92 eV across c and 5.09 eV along c.", "Up to 12 eV, the mean ε₂, smoothed by 0.1 eV, has peaks of 2.1 at 5.9 eV, 6.3 at 7.8 eV and 4.7 at 9.9 eV.", "Spin–orbit coupling, which is left out, narrows the least direct gap by 0.15 eV, and may move the onsets by as much."]}, "run_times": {"this_property": ["HSE06 single point with band energies (36 atoms, 5 k-points, bands at 3 k-points): 62 s on 32 vCPUs (AMD EPYC).", "r²SCAN+rVV10 single point with independent-particle optics (36 atoms, 16 k-points, 354 bands, k·p interpolation between the k-points): 61 s on 16 vCPUs (AMD EPYC).", "r²SCAN+rVV10 single point with independent-particle optics (36 atoms, 16 k-points, 1 k-point for the optics, 96 empty bands): 55 s on 16 vCPUs (AMD EPYC).", "Together these used 64 vCPU-minutes."]}}